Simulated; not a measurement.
{"formula": "KAg2RhCl6", "space_group": "R-3", "property": "Bader charges", "method": {"name": "r²SCAN+rVV10, with Bader's analysis of the density", "program": "our DFT code", "known_error": "In our tests on over 100 crystals, our DFT code's and VASP's mean charges of an element differed by 0.01 e in the median, and by about 0.3 e at most, in perchlorates, where our DFT code's match a calculation with all the electrons."}, "notes": ["A Bader charge is not an oxidation state: in a salt it's usually smaller, and in an alloy it also counts how the atoms share the space.", "Our own script averages the atoms' charges, and gives any maximum of the density on a bond between two like atoms of a non-metal or metalloid to those atoms.", "The remaining notes are on the crystal's structure and ground state.", "r²SCAN+rVV10 puts Cu's and Ag's filled d levels too high, so such a compound's gap is typically 1 to 2 eV too narrow, and can close."], "values": {"mean_charges_e": {"K": 0.87, "Ag": 0.6, "Rh": 1.04, "Cl": -0.52}, "mean_basin_volumes_Å3": {"K": 21.5, "Ag": 20.1, "Rh": 13.1, "Cl": 28.3}}, "structure": {"cell": {"a": 6.643, "c": 20.334}, "sites": [["K", "3a", 0, 0, 0], ["Ag", "6c", 0, 0, 0.1822], ["Rh", "3b", 0, 0, 0.5], ["Cl", "18f", 0.0105, 0.293, 0.567]], "relaxed_in": "r²SCAN+rVV10", "starting_structure": "a calculated one from the Alexandria database"}, "ground_state": {"method": "r²SCAN+rVV10", "program": "our DFT code", "energy_above_hull_meV_per_atom": 39, "magnetic_order": "none"}, "notes_on_the_results": {"notes": ["The basins leave out 6% of the cell, where the density is under 0.001 electrons per bohr³."]}, "run_times": {"this_property": ["Our DFT code, r²SCAN+rVV10 single point with Bader charges (10 atoms, 196 k-points): 45 s on 4 vCPUs (Intel Xeon)."]}}